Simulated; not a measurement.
{"formula": "Ni3Pt", "space_group": "I4/mmm", "property": "surface energy and work function", "of": {"face": "(1 0 1)", "terminations": ["Ni, with Ni at 0.81 Å and Pt at 1.62 Å beneath it as cut", "Ni, with Pt at 0.81 Å beneath it as cut"]}, "method": {"name": "r²SCAN on a slab", "program": "dft", "known_error": "In our r²SCAN tests on four faces of Fe and Ni, work functions were 0.25 to 1.0 eV too low, and Fe's mean surface energy matched measurement; other magnets' are untested."}, "notes": ["The slab was started in the crystal's magnetic order, and no other was tried at the face.", "The surface stress is rough: in our test on one face of a metal, it went from 0.8 to 1.9 N/m with the mesh and the thickness.", "The moments are sizes, for each element's outermost atoms, however deep those lie. Each is within a sphere whose radius is about 0.4 of its atom's shortest bond, so a change in that bond at the face changes the value by that alone.", "The cut breaks 41.0 Ni–Ni (2.56 to 2.57 Å) and 27.3 Ni–Pt (2.56 to 2.57 Å) bonds per nm², for the two new faces together.", "The slab's two sides differ, so its energy and stress are their means, and any pair of numbers is in the order of the terminations.", "The slab is bare and stoichiometric. A learned potential (PET-OMat) chose its cut and starting positions, from which r²SCAN relaxed it, with its middle held. A reconstruction may have been missed, and no other thickness was tried.", "The values leave out spin–orbit coupling.", "The remaining notes are on the crystal's structure and ground state.", "r²SCAN can give a metal moments that are too large, or that the real one lacks, and can choose the wrong order."], "structure": {"cell": {"a": 3.629, "c": 7.211}, "sites": [["Ni", "2a", 0, 0, 0], ["Ni", "4d", 0, 0.5, 0.25], ["Pt", "2b", 0, 0, 0.5]], "relaxed_in": "r²SCAN", "starting_structure": "a calculated one from the Materials Project", "slab": {"atoms": 16, "thickness_A": 13.0, "surface_cell": {"a": 3.63, "b": 4.43, "gamma": 114.2}}}, "values": {"mean_surface_energy_J_per_m2": 2.34, "work_function_eV": [4.28, 4.66], "mean_tensile_surface_stress_averaged_over_directions_N_per_m": 1.1, "outer_atoms_move_out_from_slab_middle_A": [{"Ni": -0.16}, {"Ni": -0.21}], "moment_within_spheres_of_topmost_atoms_μB": [{"Ni": 1.04, "Pt": 0.36}, {"Ni": 1.0, "Pt": 0.37}], "their_moment_within_spheres_in_the_crystal_μB": [{"Ni": 0.83, "Pt": 0.4}, {"Ni": 0.89, "Pt": 0.4}]}, "ground_state": {"method": "r²SCAN", "program": "dft", "energy_above_hull_meV_per_atom": 0, "magnetic_order": "ferromagnetic"}, "notes_on_the_results": {"notes": ["Another cut of this face gives 2.3 J/m²."]}, "run_times": {"this_property": ["The learned potential PET-OMat, first guess at the structure, which DFT may not use (4 atoms): 10 s on 4 vCPUs (AMD EPYC).", "The learned potential PET-OMat, screening and relaxations of candidate slabs, 3 runs (at most 96 atoms): from 17 s (1 face) to 66 s (13 faces) on 16 vCPUs, summing to 1.9 min.", "r²SCAN relaxation in a fixed cell, 4 runs (spin-polarised, cell with vacuum): from 33 s (12 atoms, 100 k-points, 5 steps) to 2.4 min (32 atoms, 54 k-points, 4 steps) on 16 vCPUs (AMD EPYC), summing to 4.8 min.", "r²SCAN single point, 5 runs (spin-polarised): from 25 s (12 atoms, 225 k-points, cell with vacuum) to 4.1 min (32 atoms, 104 k-points, cell with vacuum) on 16 vCPUs (AMD EPYC), summing to 8.7 min.", "r²SCAN single point, 3 runs (4 atoms, spin-polarised): from 73 s (4,050 k-points) to 2.4 min (4,433 k-points) on 4 vCPUs (AMD EPYC), summing to 4.8 min.", "Together these used 4.4 vCPU-hours.", "These runs were for 4 cuts of its faces together."]}}